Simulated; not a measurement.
{"formula": "Eu2P3O10", "space_group": "Cm", "property": "plasma frequency and Fermi velocity", "method": {"name": "r²SCAN", "program": "The DFT code and BoltzTraP2 26.3.1", "known_error": "In our tests on 28 metals, its plasma frequencies missed the measured ones by 13% in the median and were mostly too high, most of all in the magnets Fe and FeSn, at 1.7 and 2.6 times the measured."}, "notes": ["BoltzTraP2 interpolated the bands from 880 irreducible k-points. The sums over the Fermi surface are at 300 K, without spin–orbit coupling. The plasma frequency is Drude's, unscreened. All electrons are taken to have one mean free path λ, which isn't calculated. Correlations that make electrons heavier are left out.", "r²SCAN puts europium's filled 4f states too high, so the real crystal may be a semiconductor, with no Fermi surface.", "These are the figures of the magnetic order that is given, and can change much with that order.", "The remaining notes are on the crystal's structure and ground state.", "r²SCAN can make the volume of a compound of divalent Eu 5% too small. It also binds trivalent Eu too weakly, by about 0.6 eV for each Eu atom beyond its usual error, in our test against measurement.", "r²SCAN can choose the wrong magnetic order in a metal."], "caution": "Some of these results are doubtful; see the notes after them.", "structure": {"cell": {"a": 5.479, "b": 14.542, "c": 4.806, "beta": 99.01}, "sites": [["Eu", "4b", 0, 0.1459, 0], ["P", "2a", 0.4458, 0, 0.7754], ["P", "4b", 0.0754, 0.3372, 0.4768], ["O", "2a", 0.2477, 0, 0.9611], ["O", "2a", 0.7118, 0, 0.9067], ["O", "4b", 0.138, 0.2753, 0.7321], ["O", "4b", 0.3078, 0.3847, 0.4202], ["O", "4b", 0.3848, 0.0854, 0.5714], ["O", "4b", 0.4123, 0.204, 0.224]], "relaxed_in": "r²SCAN", "starting_structure": "a guess, made by putting other elements into another crystal's structure, and relaxing or resizing it with learned potentials"}, "values": {"plasma_frequency_eV": 0.09, "rms_fermi_velocity_1e5_m_per_s": 0.06, "resistivity_times_mean_free_path_1e-16_ohm_m2": 359, "lowest_plasma_frequency_eV": 0.05, "highest_plasma_frequency_eV": 0.12, "resistivity_times_mean_free_path_along_best_axis_1e-16_ohm_m2": 230, "resistivity_times_mean_free_path_along_worst_axis_1e-16_ohm_m2": 995, "spin_polarisation_of_current_percent": 100}, "ground_state": {"method": "r²SCAN", "program": "dft", "energy_above_hull_meV_per_atom": 0, "magnetic_order": "ferromagnetic", "kind_of_order_is_decided_in_this_method": false}, "notes_on_the_results": {"notes": ["The plasma frequency is 0.12 eV at 4° from [10−1], 0.09 at 4° from [101] and 0.05 along b, with a root mean square of 0.09.", "The resistivity times λ is 230 × 10⁻¹⁶ Ω m² at 2° from [10−1], 334 at 5° from [101] and 995 along b, with a harmonic mean of 359.", "The mean plasma frequency is 0.09 eV for the majority spin and 0.00 eV for the minority spin, which add in squares. In these sums the two spins have 1.26 and 0.00 states per eV and atom. With one relaxation time, the current's spin polarisation is 100%, in favour of the majority spin.", "A plasma frequency under 0.2 eV may be mostly the k-mesh's noise.", "The remaining notes are on the crystal's structure and ground state.", "Its Eu has a moment of about 6 μB, which marks it as trivalent, or nearly so. The real trivalent ion has no moment in its ground state, since its orbital moment, which is left out here, cancels its spin. r²SCAN also puts its one empty majority-spin 4f level at or just above the Fermi level, which closes any real gap or makes it far too narrow.", "The magnetic order is undecided, since the lowest states are too close to rank with confidence.", "r²SCAN puts europium's filled 4f states too high, which often closes a gap, and then makes its magnetic order unreliable. In that functional the crystal's electrons nearly fill whole bands, so the real one may well be a semiconductor."]}, "run_times": {"this_property": ["r²SCAN single point with band energies, 6 runs (15 atoms, 448 k-points, spin-polarised): from 52 s (bands at 320 k-points) to 2.1 min (bands at 440 k-points) on 16 vCPUs, summing to 8.8 min.", "BoltzTraP2, band interpolation and Boltzmann transport, 3 runs (15 atoms, 6 bands): from 2 s (320 irreducible k-points) to 5 s (880 irreducible k-points) on 4 vCPUs (AMD EPYC), summing to 11 s.", "Together these used 2.4 vCPU-hours."]}}